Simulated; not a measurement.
{"series": "Loss of F from TiFₙCp₄₋ₙ as a radical, in the gas", "what_changes": "the number of F ligands, n", "about": "These values are gathered from the members' own records, and the series may have further members that aren't given here. A pair of members is compared in the methods that have both. The methods disagree on it if two put it in opposite orders, each by more than any stated margin, and it's otherwise too close to tell if one is within that margin. Signs are counted likewise. A percentage is null where the mean size is within the margin. Agreement between methods doesn't show that they're right.", "quantities": [{"quantity": "the reaction's enthalpy at 298 K, in kJ/mol", "methods_and_checks": ["Single points, in Gaussian bases, on PBE0-D3(BJ) structures, with shared vibrational and spin–orbit terms. CCSD(T) is in a triple-zeta basis, with MP2's correction to quadruple zeta. A member may never have been made. The check that follows covers only the members that are marked as within it. On 30 measured transition metals' bond enthalpies (nearly all to F, Cl or methyl, and none of them to Zr or Hf), ωB97M-V is off by a mean of 18 kJ/mol (4.8%), and passes the marks that were set beforehand."], "members": [{"member": "TiCp2F2", "note": "It's within the check.", "ωB97M-V": 439.7, "PBE0-D3(BJ)": 440.2, "r²SCAN-D4": 482.3, "ωB97M(2)": 462.8, "CCSD(T)": 464.2}, {"member": "TiCpF3", "note": "It's within the check.", "ωB97M-V": 501.3, "PBE0-D3(BJ)": 502.6, "r²SCAN-D4": 545.3, "ωB97M(2)": 517.2, "CCSD(T)": 517.1}, {"member": "TiF4", "note": "It's within the check.", "ωB97M-V": 541.7, "PBE0-D3(BJ)": 543.2, "r²SCAN-D4": 584.0, "ωB97M(2)": 553.0, "CCSD(T)": 552.2}], "agreement": {"margin": 4.0, "all methods": {"on_each_member's_sign": {"agree": 3, "disagree": 0}, "on_each_pair's_order": {"agree": 3, "disagree": 0}}, "PBE0-D3(BJ) against ωB97M-V": {"on_each_member's_sign": {"agree": 3, "disagree": 0}, "on_each_pair's_order": {"agree": 3, "disagree": 0}, "mean_difference": 1.1, "mean_absolute_difference_as_percent_of_the_mean_size": 0.2, "mean_absolute_difference_in_changes_between_members_as_percent_of_their_mean_size": 1.0}, "r²SCAN-D4 against ωB97M-V": {"on_each_member's_sign": {"agree": 3, "disagree": 0}, "on_each_pair's_order": {"agree": 3, "disagree": 0}, "mean_difference": 43.0, "mean_absolute_difference_as_percent_of_the_mean_size": 8.7, "mean_absolute_difference_in_changes_between_members_as_percent_of_their_mean_size": 1.7}, "ωB97M(2) against ωB97M-V": {"on_each_member's_sign": {"agree": 3, "disagree": 0}, "on_each_pair's_order": {"agree": 3, "disagree": 0}, "mean_difference": 16.8, "mean_absolute_difference_as_percent_of_the_mean_size": 3.4, "mean_absolute_difference_in_changes_between_members_as_percent_of_their_mean_size": 11.6}, "CCSD(T) against ωB97M-V": {"on_each_member's_sign": {"agree": 3, "disagree": 0}, "on_each_pair's_order": {"agree": 3, "disagree": 0}, "mean_difference": 16.9, "mean_absolute_difference_as_percent_of_the_mean_size": 3.4, "mean_absolute_difference_in_changes_between_members_as_percent_of_their_mean_size": 13.7}}}, {"quantity": "the length of the bond that breaks, in Å", "methods_and_checks": ["Relaxed in PBE0-D3(BJ), in the DFT code. On 33 measured gas-phase bond lengths, PBE0-D3(BJ) is off by a mean of 0.009 Å (0.5%), and passes the marks that were set beforehand."], "members": [{"member": "TiCp2F2", "PBE0-D3(BJ)": 1.818}, {"member": "TiCpF3", "PBE0-D3(BJ)": 1.769}, {"member": "TiF4", "PBE0-D3(BJ)": 1.741}]}]}